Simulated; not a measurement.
{"formula": "Hf2PN", "space_group": "P6_3/mmc", "property": "optical response and colour of a metal", "method": {"name": "r²SCAN", "program": "dft", "known_error": "In our tests on 21 metals, its reflectance near 633 nm missed the measured one by 4 percentage points in the median, but by 19 to 28 in copper, TiN and AuAl₂, and in an earlier test by 38 in VN."}, "notes": ["The spectrum is that of independent particles, without local fields or spin–orbit coupling. The free electrons' damping isn't calculated, but taken as 0.1 eV. The transitions between bands are smeared by 0.1 eV, and their lifetimes, which would smooth peaks and dips, are left out.", "A reflectance is a flat surface's at normal incidence, and the colour is that of its mirror reflection in daylight. They and ε are means over polarisations. The film is free-standing and has that mean ε, and the sunlight is AM1.5G. The sphere is far smaller than the wavelength, and a value for a range is a mean over photon energy. The dip is the lowest clear local minimum from 390 to 750 nm, and its place is only rough.", "The lowest plasmon is taken as the first energy at which ε₁ rises through zero with an ε₂ under 2, or under 5 if that zero is sharp. The strongest peak of energy loss can lie far higher. Over 8 eV ε₁ often grazes zero, so the plasmon can be many eV wide, and another zero could have counted. Its energy hasn't been tested against measurement."], "structure": {"cell": {"a": 3.372, "c": 11.826}, "sites": [["Hf", "4f", "1/3", "2/3", 0.6024], ["P", "2c", "1/3", "2/3", 0.25], ["N", "2a", 0, 0, 0]], "relaxed_in": "r²SCAN", "starting_structure": "a calculated one from the Open Quantum Materials Database"}, "values": {"unscreened_plasma_energy_of_free_electrons_eV": 3.12, "least_unscreened_plasma_energy_over_polarisations_eV": 2.6, "polarisation_of_plasmon_and_onset": "across c", "lowest_plasmon_eV": 20.68, "interband_onset_eV": null, "reflectance_percent": {"450 nm": 51, "550 nm": 53, "633 nm": 55, "650 nm": 55}, "permittivity_at_633_nm": {"ε1": 0.27, "ε2": 21}, "dip_in_reflectance": {"wavelength_nm": 470, "reflectance_percent": 50}, "interband_ε2": {"0.5 eV": 58, "0.75 eV": 46, "1 eV": 42, "1.25 eV": 33, "1.5 eV": 26, "2 eV": 20, "3 eV": 16, "5 eV": 7.1}, "colour_CIELAB": {"L*": 78, "a*": 2, "b*": 2, "C*": 3}, "sunlight_absorbed_by_an_opaque_piece_percent": 42, "daylight_through_a_10_nm_film_percent": 24, "width_of_hyperbolic_range_eV": 0.0, "absorption_of_a_small_sphere_in_water_um2_per_um3": {"400 to 700 nm": 14, "700 to 1350 nm": 4.7}, "mean_interband_ε2_from_800_to_2500_nm": 40}, "ground_state": {"method": "r²SCAN", "program": "dft", "energy_above_hull_meV_per_atom": 109, "magnetic_order": "none"}, "notes_on_the_results": {"notes": ["The free electrons' plasma energy is 3.12 eV (3.4 across c and 2.6 along c). The plasmon is given for light polarised across c, where the crystal conducts best. That polarisation's ε₁ first rises through zero at 0.68 eV, but with an ε₂ of 53 that is too damped to count as a plasmon. The lowest zero that is sharp, or has little loss, is the plasmon at 20.68 eV.", "For light polarised across c, the ε₂ of the transitions between bands is already over 1 at 0.3 eV, the lowest energy that is looked at, so no onset is given. A clear window, in which it stays under 1 just above the plasmon, is looked for only where the plasmon lies under 5 eV.", "At 633 nm, by axis, ε is −3.3 + 21i across c and 7.4 + 21i along c. Depending on the polarisation, it reflects 58% across c and 51% along c, a contrast of 7 points.", "The absorption of a small sphere of it in water has no strong, clear peak between 0.5 and 5 eV, but rises to 50 μm² per μm³ by 5 eV. The sphere's plasmon needs ε₁ near −3.5 and a small ε₂.", "From 0.93 eV to 2.60 eV, ε₁ is negative for one polarisation and positive for another, and that is the widest of several such stretches. But to count as hyperbolic it has to be larger in size than ε₂ in both, and no such range is 0.05 eV wide. Within that stretch it comes nearest at 2.24 eV, where ε is −3.7 + 16i across c and 10 + 22i along c."]}, "run_times": {"this_property": ["r²SCAN single point with independent-particle optics (8 atoms, 676 k-points, 120 bands, k·p interpolation between the k-points): 64 s on 4 vCPUs (Intel Xeon)."]}}